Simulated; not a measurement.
{"formula": "YAlO3", "space_group": "Pnma", "property": "relaxed structure and formation energy", "method": {"name": "r²SCAN", "program": "dft", "known_error": "On oxides and halides in our tests, it missed measured formation enthalpies by 0.07 eV per atom and volumes by 1% on average. Its competing phases and elements may have used one too. Put on one zero, their energies agreed within 0.13 meV per atom in nine of ten, but about one magnetic run in fifty ended in another state."}, "notes": ["A learned potential took the relaxation's first steps, and DFT finished it. No distortion of lower symmetry was looked for, except any that an order of spins or orbitals brings, so the crystal may be unstable against one.", "The hull is built from a list of measured and predicted phases of these elements, in the same method. Most of those were relaxed by a learned potential and then loosely by DFT, which in a few left the potential's cell as it was.", "In our tests the cohesive energies of 22 transition metals missed by 0.4 eV per atom on average, and a compound carries its elements' errors in proportion.", "A label such as O1 counts that element's sites, in the structure's order.", "The formation energy is relative to hcp Y (ferromagnetic in r²SCAN, unlike the real metal; the moments lower that metal by about 40 meV per Y atom), fcc Al and O₂ molecules.", "The gap in r²SCAN is typically 20 to 30% too narrow, by our tests."], "structure": {"cell": {"a": 5.326, "b": 7.378, "c": 5.18}, "sites": [["Y", "4c", 0.0528, 0.25, 0.4879], ["Al", "4a", 0, 0, 0], ["O", "4c", 0.4783, 0.25, 0.584], ["O", "8d", 0.2066, 0.5443, 0.7063]], "relaxed_in": "r²SCAN", "before_relaxation": {"source": "a calculated one from the Materials Project", "space_group": "Pnma", "cell": {"a": 5.317, "b": 7.372, "c": 5.176}, "sites": [["Y", "4c", 0.0523, 0.25, 0.4881], ["Al", "4a", 0, 0, 0], ["O", "4c", 0.4787, 0.25, 0.5832], ["O", "8d", 0.2066, 0.5439, 0.7063]]}}, "values": {"formation_energy_eV_per_atom": -3.638, "energy_above_hull_meV_per_atom": 0, "cohesive_energy_eV_per_atom": 6.88, "band_gap_eV": 6.26, "gap_is_direct": false, "least_direct_gap_eV": 6.27, "density_g_per_cm3": 5.35, "volume_Å3_per_atom": 10.18, "magnetic_order": "none", "dimensions_of_bonding": 3, "is_polar": false, "nearest_neighbours_Å": {"Al–O": 1.9, "Y–O": 2.25}, "neighbours": {"Y": "8 O at 2.25 to 2.58 Å [1 more O at 2.99 Å]", "Al": "6 O (2 at 1.90, 2 at 1.91 and 2 at 1.92 Å) [AlO₆ octahedron]", "O1": "2 Al at 1.90 Å (153° apart) and 2 Y at 2.25 and 2.32 Å", "O2": "2 Al at 1.91 and 1.92 Å (152° apart) and 3 Y (1 at 2.29, 1 at 2.46 and 1 at 2.58 Å)"}, "shortest_distances_of_other_pairs_Å": {"Y–Al": 3.01, "Y–Y": 3.63, "Al–Al": 3.69}, "lowest_mixture_of_other_formulas": [{"formula": "Y3Al5O12", "space_group": "Ia-3d", "share_of_atoms": 0.8, "formation_energy_eV_per_atom": -3.578, "structure_is_from": "the Materials Project"}, {"formula": "Y2O3", "space_group": "Ia-3", "share_of_atoms": 0.2, "formation_energy_eV_per_atom": -3.871, "structure_is_from": "the Materials Project"}], "energy_above_that_mixture_meV_per_atom": -2}, "measured": ["The measured bulk modulus is 192 GPa, from the unit cell's compression (quoted by Ardit, Journal of Physics and Chemistry of Solids, 2015).", "The measured longitudinal speed of sound is 8.13 km/s, at room temperature, from the elastic moduli and density (assessed by Mousatov and Hartnoll, arXiv:1908.04792, 2019).", "The measured melting point is 2173 K, by differential thermal analysis (Szysiak et al., arXiv:1103.0180, 2011).", "The measured Stokes shift of dilute Ce³⁺ in this crystal is 0.54 eV (assessed by Dorenbos, Journal of Materials Chemistry C, 2023).", "Measured: density 5.36 g/cm³ (GdFeO3 type).", "Measured: density 5.37 g/cm³ (298 K, Ce-activated).", "Measured: density 5.35 g/cm³ (perovskite, from unit-cell volume).", "Measured: formation enthalpy -1813.4 kJ/mol (perovskite, 298 K).", "Measured on YAlO3 (P63/mmc): volume 12.34 Å³/atom (diffraction)."], "notes_on_the_results": {"notes": ["Through its 8 O, Y shares faces with 2 Al, edges with 4 Y and 4 Al, and corners with 6 Y and 2 Al. Through its 6 O, Al shares faces with 2 Y, edges with 4 Y, and corners with 2 Y and 6 Al (Al–O–Al 152 to 153°).", "Another structure of this formula, one built by analogy with a form of LaAlO₃, in space group Imma, lies 24 meV per atom above the crystal.", "The relaxed crystal is itself among the listed phases, one from the Materials Project, and the Materials Project or the COD lists a sample in its space group.", "No moments survive from a start with parallel spins.", "The band gap is indirect, from Γ to a point near k = (0, 0, 0.13). At their nearest, the two edges' k-points lie 0.16 Å⁻¹ apart. The least direct gap lies at Γ. Here k is in the reciprocal axes of the conventional cell."]}, "run_times": {"relaxation_and_ground_state": ["r²SCAN single point, 2 runs (20 atoms): 10 s (54 k-points, spin-polarised) and 16 s (200 k-points) on 4 vCPUs (Intel Xeon).", "r²SCAN relaxation (20 atoms, 54 k-points, 5 steps): 21 s on 4 vCPUs (Intel Xeon Platinum 8259CL).", "r²SCAN single point with band energies, 2 runs (20 atoms, 54 k-points): 5 s (bands at 12 k-points) and 17 s (bands at 80 k-points) on 4 vCPUs.", "Together these used 4.6 vCPU-minutes."]}}